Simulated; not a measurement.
{"film": "Rh", "face": "Rh(111)", "precursor": "Rh(MeCp)(chd)", "co_reactants": ["O2"], "abbreviations": {"MeCpH": "1-methylcyclopentadiene, C6H8", "MeCp": "methylcyclopentadienyl, C6H7", "chd": "1,3-cyclohexadiene, C6H8", "C6H6": "benzene, C6H6"}, "about": "A calculated cycle of thermal atomic layer deposition (ALD), in growth on one face of the film itself, so it says nothing of nucleation on another material. Its values are calculated, and use a measurement only where they say so. The precursor and the process may never have been tried, and volatility wasn't calculated. * marks an adsorbed species, (g) a gas and (s) a solid. Formulas show which atoms are joined, and no multiple bonds.", "caveat": "In rev-vdW-DF2's tests of this slab with Cl, CO and an adatom, a finer k-mesh than the energies' moved an energy of adsorption by up to 0.01 eV (0.6%), a wider cell (where the site was the same) by 0.04 eV (2.1%), and more held layers by 0.06 eV (3.0%), where the percentages are of those energies' mean size. The clean slab has no moment in rev-vdW-DF2, but r²SCAN+rVV10 has a magnetic state that is 3 meV an atom lower, which isn't used.", "series": ["Thermal ALD on Rh(111) with O2, in which the metal's precursor changes", "Thermal ALD on Rh(111) from Rh(MeCp)(chd), in which the co-reactant changes", "Thermal ALD from Rh(MeCp)(chd) and O2, in which the film or its face changes"], "conditions": "Rh(MeCp)(chd) at 10 Pa for 2 s, then O2 at 100 Pa for 10 s, each followed by 5 s in vacuum.", "method": {"slab": "The slab was cut from the crystal at rev-vdW-DF2's lattice (a = 3.811 Å), and is 6.6 Å thick, with its lowest 50% of atoms held.", "dft": "Plane-wave PAW DFT in our DFT code. Each adsorbed fragment and each step was calculated alone on a slab about 11 to 14 Å wide. Learned potentials proposed poses and paths, and rev-vdW-DF2 gave the structures and the adsorbates' harmonic vibrations. r²SCAN+rVV10, optB88-vdW and RPBE are single points on those. optB88-vdW is close kin to rev-vdW-DF2, so their agreement shows little. RPBE has no dispersion, and can leave a molecule unbound on those structures, which acts as a false barrier to its landing, so its kinetics means little for bulky precursors. r²SCAN+rVV10 would make this slab a magnet, so for states with a moment it ran without spin, and rev-vdW-DF2's change with spin was added. ", "network": "The steps were listed by rule: the loss of each ligand, the scissions of small fragments, chosen transfers of H and of ligands, and the ways to volatile products. A step outside that list may be faster. A metal complex or silane that any of our cycles doses is taken only in the pose in which it lands, even where a step makes it on the face. Some have a form that is lower by 0.2 to about 2 eV, so such a step can be far too slow. A larger ligand breaks down only by the one or two routes that a rough search with the learned potential PET-MAD found easiest, and takes H in one order. That choice matters: for one Ru precursor, adding other cycles' carbon fragments cut the growth 7 to 600 times, and the precursor's own deposition thousands of times.", "rates": "Harmonic transition-state theory, on the adsorbates' own modes less a saddle's lowest, with those under 50 cm⁻¹ raised to that, and ideal gases with their full entropy. There's no tunnelling, and equivalent paths count once. Diffusion and a molecule's landing in its adsorbed state are assumed to have no barrier. An atom joins or leaves a solid, with no barrier, as a bare adatom. On a flat face a lone one usually lies well above the solid, so the last ligand may leave more easily at a real step or island. A metal atom can also do so with one of the face's O, as at a kink, and in a further run with one halogen. Either can give etching, which may or may not be real. Where DFT's layers of a compound film's own elements, or of Al or Zn, gather into islands, atoms also pass straight between those and the solids, which can speed etching as well as growth, though a step's values are a lone adatom's. Other atoms first have to leave theirs.", "simulation": "Our own mean-field rate equations, with 15 sites a nm² and nothing fitted to measurements, ran from the clean face for up to 100 cycles. Residues can go on building up for thousands, so even a growth that isn't marked as still changing may later fall, or stop. By-products never return, one with a metal, Si or B but no C or H leaves no faster than its vapour pressure in that functional allows (where it isn't also a reactant, and the calculated solids and 100 Pa of O2 can make it up; RPBE's is often many powers of ten above the others', and can give false etching), and the face keeps its structure. In a cycle, residues stay on top and block the face, and a solid that their chemical potentials favour is only noted. The precursor was also run by itself, on the steps that all its cycles on this face share, and once more with its metal's carbides, nitrides, oxides and phosphides free to grow and one atomic layer of the film within reach. Any carbon of its own can also become graphite, with no barrier, in a third such run, and in no other. In those three its own O, and its N except on a nitride, are crowded as its other fragments are. No other solid has a surface of its own, so the model can miss the growth of an oxide that ends a real window. The cycles ended sooner only where they repeated exactly, or were very slow to integrate. Any others are marked as still changing if their deposit varied by over 5% plus 0.005 atoms a nm² in the last 30, unless they swing. A swing's mean can depend on the time steps. Bare foreign adatoms that are under 1e-20 a site name no solid, unless the face also holds islands of them, or bare carbon chains.", "crowding": "A fragment's binding weakens as in DFT's layers of it, or of one with the same two or more atoms other than H, and steeply beyond the densest, which a small cell can make too sharp for a large ligand. Any other, and NH3, is raised by the layer's spreading pressure times its van der Waals footprint, and if it's volatile by at most its binding. Any attraction in DFT's layers is left out, unless single atoms gather into islands. A gas with a calculated vapour pressure counts as volatile above 1e-4 Pa, a sharp switch that can itself start or stop the growth. Only this cycle's own layers lend their curves, so another cycle on this face may crowd the same fragment differently. A molecule that may lie on top of the layer takes almost no room, so one that evaporates slowly can pile up past a layer. A metal complex's saddle is raised as its reactants are, and any other by the mean of its two sides. There are no hydrogen bonds between unlike species, so NH3 and H2O are hindered too much. In 5678 of our rev-vdW-DF2 calculations of a fragment or a saddle in a layer of another, made after this rule was chosen, the mean rise was 0.52 eV, and 0.80 eV by this rule, whose mean error was 0.50 eV (77% of the rises' mean size). 40% of those layers were of O, CO, Cl or F, and 75% on pure metals. A full layer can jam, since a step's products need their whole size in it, which can give a false lack of growth. Growth can be very sensitive to those sizes: making one residue 7% smaller cut one cycle's a hundredfold, and giving fragments that differ only in H their own sizes, in place of one, moved some onsets by over 200 K, in several functionals alike. The model also assumes that H crowds only H, that bare metal atoms crowd only each other, that a co-reactant's own O, N, halogen, Si, B, Al or Zn species crowd only each other (but for O beside a halide or oxide precursor), and that all the rest crowd each other. In DFT's layers those groups do crowd each other. The assumption stands in for a real layer's defects and for reactions on top of it, so the groups' amounts can add up to more than a real face holds. One further run has a single group. Where a layer was calculated in two cells, and its lone fragment binds more strongly in the wider one than in the narrower, that gain is left out, as is any smaller repulsion."}, "checks_against_measurements": ["This model missed our pass mark against published processes (70% of each outcome right, and temperatures within 50 K, better than guessing their median and 75% in order). So did an earlier version, whose cases guided its changes. It ran at its own doses, on flat faces, and is fitted to no case, but wasn't built blind to any. Growth counted, self-limited or not, at any temperature that the paper tried, unless one foreign solid stayed favoured. The figures are rev-vdW-DF2's. Its new cases are too few for a pass. Of 6 processes that grew the metal, it grew it in 3, but all of those are just old cases with one more dose. In 6 that grew an oxide or a nitride, it grew no metal, but nothing else either. For 7 precursors, its temperatures of decomposition were a mean 219 K from the published ones (42% of the absolute temperature; +162 K with its sign), or 120 K (23%; +40 K) if their carbon can become graphite, against 85 K for guessing their median. Many of the published ones are only upper bounds, and one is disputed. On the old cases, which are no test of the changes, it grew the metal in 19 of the 24 that did (RPBE in 4, and rev-vdW-DF2 in 2 if every adsorbate crowds every other), and wrongly in 3 of the 11 that didn't. It was off by 78 K (16%; +58 K) in 18 lowest reported temperatures of growth, against 47 K for guessing, and by 267 K (50%; +255 K) in 8 of decomposition, or 126 K (24%; +37 K) with graphite, against 86 K. Temperatures outside 50 to 650 °C count as those ends, and without graphite 9 of the 15 precursors didn't decompose below 650 °C. Most of the processes that grew the metal burn the ligands of Ru, Rh or Ir, and none confirms the model's growth from a chloride, or of a silicide or an aluminide.", "Against the tabulated enthalpies of 26 whole reactions of 12 precursors (halides, carbonyls and RuO₄), for each molecule of precursor, the mean absolute error was 1.57 eV (47% of the mean size) in rev-vdW-DF2, 1.59 (47%) in r²SCAN+rVV10, 1.94 (57%) in optB88-vdW and 1.76 (52%) in RPBE. Every one was too far uphill in every method, so the methods' spread doesn't show this error. VASP repeated three of them in all but RPBE, and was a further 0.05 to 0.36 eV uphill (2% to 13% of the error). In rev-vdW-DF2, 93 differences between them of over 0.3 eV (5.1 on average) were 15% off, and 95% had the right sign. So rev-vdW-DF2 missed our pass mark (0.5 eV and 15%). For 3 that burn two precursors' ligands, the mean absolute error was 5.53 eV (8.9% of the mean size) in rev-vdW-DF2, 4.46 (7.1%) in r²SCAN+rVV10, 5.67 (9.1%) in optB88-vdW and 4.88 (7.8%) in RPBE. So rev-vdW-DF2 missed our pass mark (the same).", "Against 15 barriers of small molecules on Ru, Rh, Ir and NiAl, derived from measurements (three are those of functionals that match molecular beams, one of them RPBE), the mean absolute error was 0.41 eV (46% of the mean size) in rev-vdW-DF2, 0.50 (55%) in r²SCAN+rVV10, 0.35 (39%) in optB88-vdW and 0.16 (18%) in RPBE. On average rev-vdW-DF2 put the 7 from the gas 0.56 eV (77%) too low, the 5 splittings on the surface 0.29 eV (31%) too low and the 3 recombinations 0.28 eV (22%) too high. In rev-vdW-DF2, 29 differences between them of over 0.2 eV (0.87 on average) were 58% off, and 86% had the right sign. So rev-vdW-DF2 missed our pass mark (0.2 eV and 25%, with differences under 50% off and 85% right in sign). RPBE met it. Trends between faces are barely tested. No measured case had a halogen, a precursor or a large ligand, or was on Mo or a silicide.", "Against 9 binding energies of H, O and small molecules on Ru, Rh and Ir, derived from measurements, the mean absolute error was 0.33 eV (29% of the mean size) in rev-vdW-DF2, 0.49 (43%) in r²SCAN+rVV10, 0.33 (29%) in optB88-vdW and 0.29 (25%) in RPBE. In rev-vdW-DF2, all of them were too strong. RPBE's error is mostly that of NH₃ and two alkanes, which it binds too weakly or not at all. In rev-vdW-DF2, 7 differences between them of over 0.2 eV (0.61 on average) were 25% off, and 100% had the right sign. So rev-vdW-DF2 missed our pass mark (0.2 eV and 25%, with differences under 50% off and 85% right in sign). Trends between faces are barely tested. No measured case had a halogen, a precursor or a large ligand, or was on Mo or a compound."], "this_network": {"fragments": 111, "steps": {"with a saddle": 189, "with no saddle on their lowest proposed path": 1, "with an estimated top": 4, "left out for want of a value": 1}, "layers": 12, "left_out": ["CH2* + O* → CH* + OH*"]}, "how_steps_are_given": "Each functional's list is the reaction energy and the barrier (electronic, in eV), and log10 of the rate constant per second at 200, 300 and 400 °C. All are for the bare face, and count from reactants that lie apart, so crowding changes them. A rate is the constant times each reactant's coverage, and a landing's is for one site at its dose's pressure. The bonds and the prefactor are rev-vdW-DF2's, and the prefactor goes with the electronic barrier at 300 °C. The lists of fastest steps rank only scissions, chosen transfers and desorption, and not additions or most other reverse steps, which may be faster.", "cycle": {"simulation": "rev-vdW-DF2's at 275 °C", "outcome": "self-limited growth", "its last cycle's balance for each Rh atom, to two figures, without traces but with side reactions, which an endless supply of gas can make huge": "Rh(MeCp)(chd)(g) + 8.8 O2(g) → Rh(s) + 0.77 C6H6(g) + 7.3 CO2(g) + 2.4 H2(g) + 2.8 H2O(g)", "route": "One closed route along that cycle's net flows, for one unit of Rh. Others run beside it, so its net reaction needn't be the balance.", "net": {"reaction": "Rh(MeCp)(chd)(g) + 33/4 O2(g) → Rh(s) + C6H6(g) + 6 CO2(g) + 9/2 H2O(g)", "electronic energy, and free energy at 200, 300 and 400 °C with each gas at 1 bar, in eV": {"rev-vdW-DF2": [-34.84, -36.05, -36.34, -36.63], "r²SCAN+rVV10": [-34.45, -35.66, -35.95, -36.24], "optB88-vdW": [-34.94, -36.15, -36.44, -36.74], "RPBE": [-34.43, -35.64, -35.93, -36.23]}, "agreement": "The functionals agree on the sign at 300 °C, where they differ by up to 0.51 eV, or 1% of its mean size.", "by_other_methods": {"about": "Enthalpy at 298 K, partly from measurement. The gases and the solid's free atoms are in each method, in Gaussians, with rev-vdW-DF2's vibrations. The atoms condense by their elements' measured enthalpies of sublimation (CRC Handbook, 2000), and a compound forms from its elements in rev-vdW-DF2. It has no spin–orbit coupling, whose lowering of a heavy atom would put deposition further downhill. No rate or simulation uses it. Against the tabulated enthalpies of 12 reductions of gaseous halides and oxides by H₂, the mean absolute error was 0.46 eV (20% of the mean size) in ωB97M-V, 0.55 (23%) in ωB97M(2) and 0.35 (15%) in CCSD(T). So ωB97M-V missed our pass mark (0.5 eV and 15%). On the 26 reactions by which the slabs' methods were checked, the mean absolute error was 0.72 eV (21% of the mean size) in ωB97M-V, 0.85 (25%) in ωB97M(2) and 0.32 (9.4%) in CCSD(T). On the 3 that burn ligands, the mean absolute error was 1.68 eV (2.7% of the mean size) in ωB97M-V, 1.68 (2.7%) in ωB97M(2) and 0.32 (2.1%) in CCSD(T) (on the 1 that gave a value). No scored case had Rh or Ir.", "enthalpy_at_25_°C_eV": {"CCSD(T)": -36.78, "ωB97M-V": -36.63, "ωB97M(2)": -36.05}}}, "doses": [{"dose": "Rh(MeCp)(chd)", "sum": "Rh(MeCp)(chd)(g) + 5 O* → Rh(s) + C6H6(g) + CCHCHCHC* + CO2(g) + 3 H2O(g)", "steps": [{"step": "Rh(MeCp)(chd)(g) → Rh(MeCp)(chd)*", "rev-vdW-DF2": [-1.35, 0.0, 3.7, 3.7, 3.6], "r²SCAN+rVV10": [-1.73, 0.0, 3.7, 3.7, 3.6], "optB88-vdW": [-1.36, 0.0, 3.7, 3.7, 3.6], "RPBE": [0.51, 0.51, -6.1, -5.1, -4.3]}, {"step": "Rh(MeCp)(chd)* → Rh(cyclo[C(CH2)CHCHCHCH])(chd)* + H*", "rev-vdW-DF2": [-2.24, 0.35, 10.3, 10.7, 11.1], "r²SCAN+rVV10": [-2.54, 0.31, 10.7, 11.1, 11.4], "optB88-vdW": [-2.16, 0.45, 9.2, 9.9, 10.3], "RPBE": [-1.04, 0.53, 8.4, 9.1, 9.7], "bonds_at_the_saddle": "C–H 1.43 Å", "log10_prefactor": 13.8}, {"step": "Rh(cyclo[C(CH2)CHCHCHCH])(chd)* → Rh(chd)* + cyclo[C(CH2)CHCHCHCH]*", "note": "Its lowest proposed path had no saddle. Any further barrier is the height of a pose on that path over the lowest one.", "rev-vdW-DF2": [-0.29, 0.21, 10.7, 11.1, 11.3], "r²SCAN+rVV10": [-0.23, 0.2, 10.8, 11.1, 11.4], "optB88-vdW": [-0.29, 0.21, 10.7, 11.1, 11.3], "RPBE": [-0.85, 0.18, 11.0, 11.3, 11.6], "log10_prefactor": 12.9}, {"step": "Rh(chd)* → Rh(cyclo[CH2CHCHCHCHCH])* + H*", "rev-vdW-DF2": [-0.45, 0.58, 6.8, 7.7, 8.3], "r²SCAN+rVV10": [-0.64, 0.51, 7.5, 8.3, 8.8], "optB88-vdW": [-0.33, 0.63, 6.2, 7.2, 7.9], "RPBE": [0.3, 1.04, 1.8, 3.5, 4.8], "bonds_at_the_saddle": "C–H 1.18 Å", "log10_prefactor": 12.7}, {"step": "Rh(cyclo[CH2CHCHCHCHCH])* → Rh* + cyclo[CH2CHCHCHCHCH]*", "note": "Its top is the highest of several saddles.", "rev-vdW-DF2": [-0.04, 0.8, 4.4, 5.8, 6.9], "r²SCAN+rVV10": [-0.05, 0.88, 3.5, 5.1, 6.2], "optB88-vdW": [-0.01, 0.79, 4.4, 5.9, 6.9], "RPBE": [0.1, 0.73, 5.1, 6.4, 7.3], "bonds_at_the_saddle": "Rh–C 2.10 Å", "log10_prefactor": 12.8}, {"step": "cyclo[CH2CHCHCHCHCH]* → C6H6* + H*", "rev-vdW-DF2": [-0.6, 0.34, 10.4, 10.8, 11.2], "r²SCAN+rVV10": [-0.66, 0.33, 10.4, 10.9, 11.2], "optB88-vdW": [-0.53, 0.43, 9.5, 10.1, 10.5], "RPBE": [-0.47, 0.44, 9.3, 10.0, 10.4], "bonds_at_the_saddle": "C–H 1.51 Å", "log10_prefactor": 13.8}, {"step": "cyclo[C(CH2)CHCHCHCH]* → cyclo[C(CH)CHCHCHCH]* + H*", "rev-vdW-DF2": [0.47, 0.96, 4.2, 5.7, 6.8], "r²SCAN+rVV10": [0.44, 0.96, 4.2, 5.7, 6.8], "optB88-vdW": [0.59, 1.08, 2.9, 4.7, 5.9], "RPBE": [0.59, 1.08, 2.9, 4.7, 5.9], "bonds_at_the_saddle": "C–H 1.65 Å", "log10_prefactor": 14.2}, {"step": "C6H6* → C6H6(g)", "rev-vdW-DF2": [2.39, 2.39, -7.8, -3.4, -0.4], "r²SCAN+rVV10": [2.81, 2.81, -12.3, -7.1, -3.5], "optB88-vdW": [2.21, 2.21, -5.9, -1.8, 1.0], "RPBE": [0.61, 0.61, 11.1, 12.2, 13.0], "log10_prefactor": 17.6}, {"step": "cyclo[C(CH)CHCHCHCH]* → cyclo[C(C)CHCHCHCH]* + H*", "rev-vdW-DF2": [-0.03, 0.57, 8.2, 9.1, 9.7], "r²SCAN+rVV10": [-0.13, 0.51, 8.8, 9.6, 10.1], "optB88-vdW": [0.06, 0.65, 7.3, 8.4, 9.1], "RPBE": [0.05, 0.63, 7.5, 8.5, 9.2], "bonds_at_the_saddle": "C–H 1.58 Å", "log10_prefactor": 14.1}, {"step": "cyclo[C(C)CHCHCHCH]* → cyclo[C(C)CCHCHCH]* + H*", "rev-vdW-DF2": [0.6, 1.14, 3.0, 4.9, 6.2], "r²SCAN+rVV10": [0.61, 1.19, 2.4, 4.4, 5.8], "optB88-vdW": [0.59, 1.13, 3.1, 5.0, 6.3], "RPBE": [0.45, 1.01, 4.3, 6.0, 7.2], "bonds_at_the_saddle": "C–H 1.63 Å", "log10_prefactor": 14.9}, {"step": "cyclo[C(C)CCHCHCH]* → CCHCHCHCC*", "rev-vdW-DF2": [-0.41, 0.73, 6.2, 7.6, 8.5], "r²SCAN+rVV10": [-0.42, 0.79, 5.5, 7.0, 8.0], "optB88-vdW": [-0.47, 0.71, 6.4, 7.7, 8.6], "RPBE": [-0.63, 0.57, 7.9, 9.0, 9.7], "bonds_at_the_saddle": "C–C 1.94 Å", "log10_prefactor": 13.9}, {"step": "CCHCHCHCC* → CCHCHCHC* + C*", "rev-vdW-DF2": [-0.44, 0.83, 4.7, 6.1, 7.1], "r²SCAN+rVV10": [-0.67, 0.8, 4.9, 6.3, 7.3], "optB88-vdW": [-0.29, 0.92, 3.7, 5.3, 6.4], "RPBE": [-0.06, 0.98, 3.0, 4.7, 6.0], "bonds_at_the_saddle": "C–C 1.97 Å", "log10_prefactor": 13.4}, {"step": "Rh* → Rh(s)", "reaction_energy_eV": {"rev-vdW-DF2": -1.55, "r²SCAN+rVV10": -1.62, "optB88-vdW": -1.47, "RPBE": -1.36}}, {"step": "H* + O* → OH*", "times": "6", "rev-vdW-DF2": [0.29, 1.29, 0.6, 2.9, 4.5], "r²SCAN+rVV10": [0.29, 1.4, -0.6, 1.9, 3.7], "optB88-vdW": [0.25, 1.3, 0.4, 2.8, 4.4], "RPBE": [0.3, 1.27, 0.8, 3.1, 4.7], "bonds_at_the_saddle": "O–H 1.36 Å", "log10_prefactor": 14.2}, {"step": "2 OH* → H2O* + O*", "times": "3", "rev-vdW-DF2": [-0.26, 0.11, 12.1, 12.2, 12.2], "r²SCAN+rVV10": [-0.11, 0.26, 10.5, 10.9, 11.1], "optB88-vdW": [-0.26, 0.11, 12.1, 12.2, 12.2], "RPBE": [-0.53, 0.0, 13.0, 13.1, 13.1], "bonds_at_the_saddle": "O–H 1.32 Å, H–O 1.14 Å", "log10_prefactor": 13.2}, {"step": "H2O* → H2O(g)", "times": "3", "rev-vdW-DF2": [0.5, 0.5, 10.1, 10.8, 11.3], "r²SCAN+rVV10": [0.64, 0.64, 8.6, 9.6, 10.2], "optB88-vdW": [0.51, 0.51, 10.0, 10.7, 11.2], "RPBE": [0.08, 0.08, 13.0, 13.1, 13.1], "log10_prefactor": 15.2}, {"step": "CCHCHCO* → CHCHC* + CO*", "rev-vdW-DF2": [-0.43, 0.87, 4.9, 6.5, 7.6], "r²SCAN+rVV10": [-0.47, 0.92, 4.3, 6.0, 7.2], "optB88-vdW": [-0.42, 0.87, 4.9, 6.5, 7.6], "RPBE": [-0.56, 0.68, 6.9, 8.1, 9.0], "bonds_at_the_saddle": "C–C 1.80 Å", "log10_prefactor": 14.1}, {"step": "CHCHC* + C* → CCHCHC*", "rev-vdW-DF2": [-0.54, 0.99, 2.3, 4.2, 5.5], "r²SCAN+rVV10": [-0.39, 1.15, 0.7, 2.8, 4.3], "optB88-vdW": [-0.56, 1.0, 2.2, 4.1, 5.4], "RPBE": [-0.59, 0.99, 2.4, 4.2, 5.5], "bonds_at_the_saddle": "C–C 2.08 Å", "log10_prefactor": 12.9}, {"step": "CCHCHC* + O* → CCHCHCO*", "rev-vdW-DF2": [0.0, 1.73, -4.7, -1.5, 0.8], "r²SCAN+rVV10": [0.07, 1.94, -6.9, -3.3, -0.8], "optB88-vdW": [-0.02, 1.65, -3.8, -0.8, 1.4], "RPBE": [-0.1, 1.61, -3.4, -0.4, 1.7], "bonds_at_the_saddle": "C–O 1.89 Å", "log10_prefactor": 13.8}, {"step": "CO* + O* → CO2*", "rev-vdW-DF2": [0.95, 1.43, -2.1, 0.6, 2.5], "r²SCAN+rVV10": [1.12, 1.54, -3.2, -0.3, 1.7], "optB88-vdW": [0.86, 1.39, -1.6, 1.0, 2.9], "RPBE": [0.38, 1.36, -1.2, 1.3, 3.1], "bonds_at_the_saddle": "O–C 1.78 Å", "log10_prefactor": 13.2}, {"step": "CO2* → CO2(g)", "rev-vdW-DF2": [0.17, 0.17, 12.3, 12.4, 12.5], "r²SCAN+rVV10": [0.27, 0.27, 11.3, 11.6, 11.8], "optB88-vdW": [0.23, 0.23, 11.7, 11.9, 12.1], "RPBE": [-0.11, 0.0, 13.0, 13.1, 13.1], "log10_prefactor": 14.0}]}, {"dose": "O2", "sum": "CCHCHCHC* + 33/4 O2(g) → 5 CO2(g) + 3/2 H2O(g) + 5 O*", "steps": [{"step": "O2(g) → O2*", "times": "33/4", "rev-vdW-DF2": [-1.7, 0.0, 5.2, 5.1, 5.1], "r²SCAN+rVV10": [-1.71, 0.0, 5.2, 5.1, 5.1], "optB88-vdW": [-1.73, 0.0, 5.2, 5.1, 5.1], "RPBE": [-0.92, 0.0, 5.2, 5.1, 5.1]}, {"step": "O2* → 2 O*", "times": "33/4", "rev-vdW-DF2": [-2.72, 0.09, 12.3, 12.4, 12.5], "r²SCAN+rVV10": [-2.93, 0.15, 11.6, 11.9, 12.0], "optB88-vdW": [-2.72, 0.08, 12.4, 12.5, 12.6], "RPBE": [-2.58, 0.11, 12.0, 12.2, 12.3], "bonds_at_the_saddle": "O–O 1.65 Å", "log10_prefactor": 13.2}, {"step": "CCHCHCHC* + O* → CCHCHCHCO*", "rev-vdW-DF2": [0.28, 1.66, -4.6, -1.5, 0.6], "r²SCAN+rVV10": [0.32, 1.81, -6.2, -2.8, -0.5], "optB88-vdW": [0.32, 1.68, -4.8, -1.7, 0.5], "RPBE": [0.29, 1.7, -5.0, -1.9, 0.4], "bonds_at_the_saddle": "C–O 1.89 Å", "log10_prefactor": 13.1}, {"step": "CCHCHCHCO* → CHCHCHC* + CO*", "rev-vdW-DF2": [-0.66, 0.7, 6.7, 8.0, 8.8], "r²SCAN+rVV10": [-0.68, 0.77, 6.0, 7.3, 8.3], "optB88-vdW": [-0.6, 0.71, 6.6, 7.9, 8.8], "RPBE": [-0.77, 0.53, 8.6, 9.5, 10.1], "bonds_at_the_saddle": "C–C 1.82 Å", "log10_prefactor": 14.1}, {"step": "CHCHCHC* → CCHCHC* + H*", "rev-vdW-DF2": [-0.25, 0.33, 10.8, 11.2, 11.5], "r²SCAN+rVV10": [-0.31, 0.3, 11.0, 11.4, 11.7], "optB88-vdW": [-0.21, 0.38, 10.2, 10.7, 11.1], "RPBE": [-0.23, 0.36, 10.4, 10.9, 11.3], "bonds_at_the_saddle": "C–H 1.57 Å", "log10_prefactor": 14.1}, {"step": "CCHCHC* + O* → CCHCHCO*", "values": "as above"}, {"step": "CCHCHCO* → CHCHC* + CO*", "values": "as above"}, {"step": "CHCHC* → CCHC* + H*", "rev-vdW-DF2": [0.23, 0.75, 6.4, 7.6, 8.4], "r²SCAN+rVV10": [0.19, 0.75, 6.4, 7.6, 8.4], "optB88-vdW": [0.32, 0.84, 5.5, 6.8, 7.8], "RPBE": [0.29, 0.81, 5.8, 7.1, 8.0], "bonds_at_the_saddle": "C–H 1.63 Å", "log10_prefactor": 14.2}, {"step": "CCHC* → CHC* + C*", "rev-vdW-DF2": [-0.02, 1.13, 2.1, 4.2, 5.6], "r²SCAN+rVV10": [-0.18, 1.13, 2.2, 4.2, 5.6], "optB88-vdW": [0.04, 1.13, 2.2, 4.2, 5.6], "RPBE": [0.07, 1.18, 1.6, 3.7, 5.2], "bonds_at_the_saddle": "C–C 2.15 Å", "log10_prefactor": 14.1}, {"step": "CHC* → CH* + C*", "rev-vdW-DF2": [-0.45, 0.87, 3.6, 5.2, 6.3], "r²SCAN+rVV10": [-0.57, 0.85, 3.9, 5.4, 6.5], "optB88-vdW": [-0.45, 0.86, 3.7, 5.2, 6.3], "RPBE": [-0.42, 0.87, 3.6, 5.1, 6.3], "bonds_at_the_saddle": "C–C 2.29 Å", "log10_prefactor": 12.8}, {"step": "CH* + O* → HCO*", "rev-vdW-DF2": [0.4, 1.68, -4.6, -1.5, 0.7], "r²SCAN+rVV10": [0.52, 1.84, -6.3, -2.9, -0.4], "optB88-vdW": [0.36, 1.69, -4.6, -1.5, 0.7], "RPBE": [0.28, 1.66, -4.4, -1.3, 0.9], "bonds_at_the_saddle": "C–O 1.81 Å", "log10_prefactor": 13.3}, {"step": "HCO* → CO* + H*", "rev-vdW-DF2": [-1.08, 0.34, 10.3, 10.8, 11.2], "r²SCAN+rVV10": [-1.15, 0.31, 10.7, 11.2, 11.5], "optB88-vdW": [-1.01, 0.39, 9.8, 10.4, 10.9], "RPBE": [-1.15, 0.35, 10.2, 10.8, 11.2], "bonds_at_the_saddle": "C–H 1.19 Å", "log10_prefactor": 13.9}, {"step": "C* + O* → CO*", "times": "2", "rev-vdW-DF2": [-0.96, 1.84, -6.1, -2.7, -0.3], "r²SCAN+rVV10": [-0.79, 2.03, -8.2, -4.4, -1.8], "optB88-vdW": [-1.0, 1.84, -6.1, -2.7, -0.3], "RPBE": [-1.24, 1.8, -5.7, -2.4, 0.0], "bonds_at_the_saddle": "C–O 1.86 Å", "log10_prefactor": 13.5}, {"step": "CO* + O* → CO2*", "times": "5", "values": "as above"}, {"step": "CO2* → CO2(g)", "times": "5", "values": "as above"}, {"step": "H* + O* → OH*", "times": "3", "values": "as above"}, {"step": "2 OH* → H2O* + O*", "times": "3/2", "values": "as above"}, {"step": "H2O* → H2O(g)", "times": "3/2", "values": "as above"}]}]}, "competing_reactions": {"fastest_steps_of_each_reactant_and_ligand": {"Rh(MeCp)(chd)*": [{"step": "Rh(MeCp)(chd)* → Rh(cyclo[C(CH2)CHCHCHCH])(chd)* + H*", "values": "as above"}, {"step": "Rh(MeCp)(chd)* + O* → Rh(chd)* + cyclo[C(CH3)(O)CHCHCHCH]*", "note": "Its top isn't a converged saddle, but is held where a learned potential's was.", "rev-vdW-DF2": [-1.17, 0.26, 9.5, 9.9, 10.2], "r²SCAN+rVV10": [-1.21, 0.28, 9.3, 9.7, 10.1], "optB88-vdW": [-1.19, 0.23, 9.7, 10.1, 10.4], "RPBE": [-0.84, 0.47, 7.3, 8.1, 8.7], "log10_prefactor": 12.2}, {"step": "Rh(MeCp)(chd)* → Rh(chd)* + (MeCp)*", "note": "Its top isn't a converged saddle, but is held where a learned potential's was.", "rev-vdW-DF2": [-2.11, 0.34, 8.5, 9.1, 9.5], "r²SCAN+rVV10": [-2.26, 0.36, 8.3, 8.9, 9.4], "optB88-vdW": [-2.11, 0.34, 8.5, 9.1, 9.6], "RPBE": [-1.68, 0.43, 7.6, 8.4, 8.9], "log10_prefactor": 12.1}, {"step": "Rh(MeCp)(chd)* → Rh(MeCp)(chd)(g)", "rev-vdW-DF2": [1.35, 1.35, 3.0, 5.4, 7.1], "r²SCAN+rVV10": [1.73, 1.73, -1.1, 2.1, 4.3], "optB88-vdW": [1.36, 1.36, 2.8, 5.3, 7.0], "RPBE": [-0.51, 0.0, 13.0, 13.1, 13.1], "log10_prefactor": 17.3}], "O2*": [{"step": "O2* → 2 O*", "values": "as above"}, {"step": "O2* → O2(g)", "rev-vdW-DF2": [1.7, 1.7, -1.0, 2.1, 4.2], "r²SCAN+rVV10": [1.71, 1.71, -1.1, 2.0, 4.1], "optB88-vdW": [1.73, 1.73, -1.3, 1.8, 3.9], "RPBE": [0.92, 0.92, 7.3, 8.9, 10.0], "log10_prefactor": 17.0}], "(MeCp)*": [{"step": "(MeCp)* → cyclo[C(CH2)CHCHCHCH]* + H*", "rev-vdW-DF2": [-0.42, 0.38, 10.3, 10.8, 11.2], "r²SCAN+rVV10": [-0.51, 0.34, 10.8, 11.2, 11.5], "optB88-vdW": [-0.34, 0.47, 9.3, 10.0, 10.5], "RPBE": [-0.21, 0.56, 8.4, 9.3, 9.8], "bonds_at_the_saddle": "C–H 1.42 Å", "log10_prefactor": 14.1}, {"step": "(MeCp)* + O* → cyclo[C(CH2)CHCHCHCH]* + OH*", "rev-vdW-DF2": [-0.13, 1.1, 2.3, 4.1, 5.3], "r²SCAN+rVV10": [-0.23, 1.16, 1.7, 3.6, 4.9], "optB88-vdW": [-0.09, 1.11, 2.2, 4.0, 5.3], "RPBE": [0.09, 1.16, 1.6, 3.6, 4.9], "bonds_at_the_saddle": "C–H 1.48 Å, H–O 1.12 Å", "log10_prefactor": 13.7}], "chd*": [{"step": "chd* → cyclo[CH2CHCHCHCHCH]* + H*", "rev-vdW-DF2": [-0.62, 0.29, 10.2, 10.7, 11.1], "r²SCAN+rVV10": [-0.73, 0.28, 10.3, 10.8, 11.1], "optB88-vdW": [-0.52, 0.32, 9.9, 10.4, 10.8], "RPBE": [-0.45, 0.31, 10.0, 10.5, 10.9], "bonds_at_the_saddle": "C–H 1.14 Å", "log10_prefactor": 13.3}, {"step": "chd* → chd(g)", "rev-vdW-DF2": [2.4, 2.4, -7.2, -2.7, 0.4], "r²SCAN+rVV10": [2.81, 2.81, -11.5, -6.3, -2.7], "optB88-vdW": [2.3, 2.3, -6.1, -1.9, 1.1], "RPBE": [0.7, 0.7, 11.0, 12.2, 13.1], "log10_prefactor": 18.4}]}, "the_precursor_alone": {"about": "One dose and purge of the precursor on the clean face at 400 °C, in rev-vdW-DF2's simulation.", "gases_given_off_less_taken_up_per_nm2": {"H2(g)": 6.8, "Rh(MeCp)(chd)(g)": -1.7, "C6H6(g)": 0.38, "chd(g)": 0.0058}, "left_on_each_nm2": {"CCHCHC*": 2.4, "CCHCHCHC*": 1.7}, "one_of_its_routes": "Rh(MeCp)(chd)(g) → Rh(s) + C6H6(g) + CCHCHCHC* + 1/4 CCHCHC* + 11/4 H2(g)", "steps": [{"step": "Rh(MeCp)(chd)(g) → Rh(MeCp)(chd)*", "values": "as above"}, {"step": "Rh(MeCp)(chd)* → Rh(cyclo[C(CH2)CHCHCHCH])(chd)* + H*", "values": "as above"}, {"step": "Rh(cyclo[C(CH2)CHCHCHCH])(chd)* → Rh(chd)* + cyclo[C(CH2)CHCHCHCH]*", "values": "as above"}, {"step": "Rh(chd)* → Rh(cyclo[CH2CHCHCHCHCH])* + H*", "values": "as above"}, {"step": "Rh(cyclo[CH2CHCHCHCHCH])* → Rh* + cyclo[CH2CHCHCHCHCH]*", "values": "as above"}, {"step": "cyclo[CH2CHCHCHCHCH]* → C6H6* + H*", "values": "as above"}, {"step": "cyclo[C(CH2)CHCHCHCH]* → cyclo[C(CH)CHCHCHCH]* + H*", "values": "as above"}, {"step": "C6H6* → C6H6(g)", "values": "as above"}, {"step": "cyclo[C(CH)CHCHCHCH]* → cyclo[C(C)CHCHCHCH]* + H*", "values": "as above"}, {"step": "cyclo[C(C)CHCHCHCH]* → cyclo[C(C)CCHCHCH]* + H*", "values": "as above"}, {"step": "cyclo[C(C)CCHCHCH]* → CCHCHCHCC*", "values": "as above"}, {"step": "CCHCHCHCC* → CCHCHCHC* + C*", "values": "as above"}, {"step": "C* + H* → CH*", "times": "1/2", "rev-vdW-DF2": [-0.28, 0.74, 5.5, 6.9, 7.8], "r²SCAN+rVV10": [-0.17, 0.82, 4.7, 6.2, 7.3], "optB88-vdW": [-0.35, 0.74, 5.5, 6.9, 7.9], "RPBE": [-0.37, 0.73, 5.6, 7.0, 8.0], "bonds_at_the_saddle": "C–H 1.61 Å", "log10_prefactor": 13.4}, {"step": "CH* + C* → CHC*", "times": "1/4", "rev-vdW-DF2": [0.45, 1.33, -1.1, 1.3, 3.1], "r²SCAN+rVV10": [0.57, 1.42, -2.1, 0.5, 2.4], "optB88-vdW": [0.45, 1.31, -1.0, 1.5, 3.2], "RPBE": [0.42, 1.3, -0.8, 1.6, 3.3], "bonds_at_the_saddle": "C–C 2.29 Å", "log10_prefactor": 13.0}, {"step": "CHC* + CH* → CHCHC*", "times": "1/4", "rev-vdW-DF2": [0.07, 1.21, 0.1, 2.3, 3.9], "r²SCAN+rVV10": [0.16, 1.35, -1.4, 1.2, 2.9], "optB88-vdW": [0.0, 1.17, 0.5, 2.7, 4.2], "RPBE": [0.01, 1.19, 0.3, 2.5, 4.1], "bonds_at_the_saddle": "C–C 2.00 Å", "log10_prefactor": 13.0}, {"step": "CHCHC* + C* → CCHCHC*", "times": "1/4", "values": "as above"}, {"step": "2 H* → H2*, with no saddle by assumption", "times": "11/4", "note": "Many starts of H2* fell apart as they relaxed on the learned potential PET-MAD, so the simulation lets it split and rejoin with no saddle, beside any path that has one. DFT didn't test that.", "reaction_energy_eV": {"rev-vdW-DF2": 0.57, "r²SCAN+rVV10": 0.62, "optB88-vdW": 0.53, "RPBE": 0.53}}, {"step": "H2* → H2(g)", "times": "11/4", "rev-vdW-DF2": [0.47, 0.47, 9.4, 10.2, 10.7], "r²SCAN+rVV10": [0.65, 0.65, 7.4, 8.6, 9.3], "optB88-vdW": [0.39, 0.39, 10.3, 10.9, 11.3], "RPBE": [0.22, 0.22, 12.0, 12.3, 12.6], "log10_prefactor": 14.3}, {"step": "Rh* → Rh(s)", "values": "as above"}]}, "by_thermodynamics": {"about": "Each reactant's most favourable overall reaction by itself or with the film, whatever its rate, among the calculated solids and this network's gases, by rev-vdW-DF2's free energy at 300 °C.", "Rh(MeCp)(chd)": {"reaction": "Rh(MeCp)(chd)(g) → Rh(s) + 33/4 C(s) + 15/4 CH4(g)", "electronic energy, and free energy at 200, 300 and 400 °C with each gas at 1 bar, in eV": {"rev-vdW-DF2": [-4.95, -6.7, -7.03, -7.34], "r²SCAN+rVV10": [-5.11, -6.86, -7.19, -7.49], "optB88-vdW": [-5.15, -6.9, -7.22, -7.53], "RPBE": [-4.02, -5.77, -6.1, -6.41]}, "agreement": "The functionals agree on the sign at 300 °C, where they differ by up to 1.12 eV, or 16% of its mean size."}, "O2": {"reaction": "Rh(s) + O2(g) → RhO2(s)", "electronic energy, and free energy at 200, 300 and 400 °C with each gas at 1 bar, in eV": {"rev-vdW-DF2": [-2.83, -1.84, -1.65, -1.45], "r²SCAN+rVV10": [-3.03, -2.04, -1.85, -1.66], "optB88-vdW": [-3.05, -2.07, -1.87, -1.68], "RPBE": [-1.83, -0.85, -0.65, -0.46]}, "agreement": "The functionals agree on the sign at 300 °C, where they differ by up to 1.22 eV, or 81% of its mean size."}}, "decomposition_in_the_gas": {"method": "Single points in Gaussian bases in our DFT code, on PBE0-D3(BJ) structures, for the single steps that a search with the learned potential OrbMol-v2 found likeliest. Saddles have transition-state theory's rates, and bonds that break without one a ceiling, from rejoining at every collision. The rates are for 10 Pa of the vapour in 100 Pa of N2, and are forward ones alone, so less is lost where the products rejoin. Surfaces, chains and routes of several steps aren't counted, and can be far faster. Against 5 measured rates of silanes' and aluminium alkyls' eliminations at high pressure, the rates were off by a mean factor of 18.1 in ωB97M-V, 19.8 in PBE0-D3(BJ) and 86.0 in r²SCAN-D4. As free-energy barriers, in ωB97M-V, 8 differences between them of over 0.2 eV (0.68 on average) were 29% off, and 100% had the right sign. So ωB97M-V missed our pass mark (tenfold, with differences under 50% off and 85% right in sign). No transition metal's rate was checked, nor the slowing at low pressure. These rates aren't in the simulation.", "Rh(MeCp)(chd)": {"fastest_at_400_°C": "Rh(MeCp)(chd) → Rh(MeCp) + chd", "doubts": ["A cyclic diene can pass its hydrogens to the metal and on to another ligand, or lose them as H2, in several steps, which the total lacks.", "Some of these results are doubtful; see the notes after them."], "log10 of a ceiling on the calculated channels' forward rate per second at 200, 300 and 400 °C": {"ωB97M-V": [-13.5, -7.5, -3.3], "PBE0-D3(BJ)": [-15.7, -9.3, -4.8], "r²SCAN-D4": [-18.0, -11.2, -6.4], "ωB97M(2)": [-20.7, -13.4, -8.3], "CCSD(T)": [-19.2, -12.2, -7.3]}, "notes_on_the_results": {"doubts": ["The fastest channel, Rh(MeCp)(chd) → Rh(MeCp) + chd, needs a change of spin, so its real rate may be lower by many powers of ten.", "ωB97M-V's energy of Rh(MeCp)(chd) → Rh(MeCp) + chd is 52 kJ/mol below CCSD(T)'s 373 (both electronic), so the main value is unsure."]}}, "O2": {"fastest_at_400_°C": "O2 → 2 O", "log10 of a ceiling on the calculated channels' forward rate per second at 200, 300 and 400 °C": {"ωB97M-V": [-48.3, -38.7, -32.0], "PBE0-D3(BJ)": [-49.1, -39.4, -32.5], "r²SCAN-D4": [-51.4, -41.2, -34.1], "ωB97M(2)": [-47.9, -38.4, -31.7], "CCSD(T)": [-45.8, -36.6, -30.2]}}}}, "simulated_growth": {"about": "Simulated every 25 °C. Growth is the metal's atoms a nm² in the last cycle, and counts from 0.15. It's unlimited, as in chemical vapour deposition, if it's over 30 or if a dose of the precursor by itself still deposits over a quarter as much after 200 to 1,900 s of it, on the shared steps, which lack any traps or routes that this cycle's add. That deposit may then still be changing, by tenfold or more. What one reactant deposits otherwise is named at about that share, and etching is a net loss of the metal. Such rates assume an endless supply of gas. Self-limited growth needn't be saturated, since the cycle may clear the residues that stop a reactant by itself. A window is where growth is self-limited, the metal's share of the deposit is within 9 at.% of the film's, the precursor doesn't go on depositing with its residues, and no foreign solid is named. One is named only if it's favoured at the end of every dose (in unlimited growth, of the precursor's), among the elements and the incomplete set of compounds, nearly all binary, that were calculated. The face also has to hold over one atom a nm² of each of its foreign elements, even if only in whole ligands, so a solid may be favoured within a window too. Of several, the one that gains most for each of its atoms is named, though another may be more stable. Wherever growth passed those tests as self-limited, up to five cycles were also run with the precursor's dose 100 times as long, and likewise with that of any co-reactant with Al or Zn. The precursor's part of a deposit is its metal, and that co-reactant's is all the rest. Unless that part was then under 4.5 atoms a nm², or under 7.5 times the usual growth, whole runs followed with the dose 10 and 100 times as long, and one that swings gives its mean. A rise from one length to the next is steep if each usual dose's length adds over 0.15 atoms a nm², and over a quarter of the usual growth. Growth doesn't count as self-limited where that part passes 45 atoms a nm² (80 for the precursor on a metal, with a co-reactant of Si or B, or with one of Al or Zn where the precursor alone deposits under 0.15) with or after a steep rise, even if it then levels off. Where the hundredfold dose gave under 45, but over 13.5 and over 22.5 times the usual growth, a dose 1,000 times as long was run too, which counts only if its own rise is steep. All those runs start from the clean face, which a longer dose can poison sooner, so a rise can be missed. The amounts are given up to 400 °C, and not for the further runs. All four functionals put every checked deposition from a halide, a carbonyl or RuO4 too far uphill, by about half of its enthalpy's mean size, so a lack of growth, or etching, may be false even where they agree.", "doubt": "Its outcome depends on steps whose tops weren't found. The precursor's carbon has no sink in the model's main runs, so any that stays shuts the face, and limits the growth by assumption. A lack of deposition by the precursor alone, or a window's upper end, is therefore no sign that it's stable. In the other limit, if its carbon can also become graphite with no barrier, which may be too easy, the precursor alone first goes on depositing at 375 °C in rev-vdW-DF2. Only bare C atoms and chains become graphite, so any other fragments can jam the face, and delay that by over 100 K. RhO2 leaves as fast as its vapour pressure in the model allows at 350 to 400 °C in RPBE. That rate is an upper bound, and the pressure can be several powers of ten off, so any etching, onset or end of growth there is unsure. Up to 400 °C the film is etched as RhO2 in only some functionals (375 to 400 °C in RPBE), so that may be their error. At 375 °C that gas's vapour pressure is about 1e-17 Pa in rev-vdW-DF2, 1e-23 Pa in r²SCAN+rVV10, 1e-18 Pa in optB88-vdW and 1e-5 Pa in RPBE.", "rev-vdW-DF2": {"outcomes": {"50 to 125 °C": "no growth of Rh, with solid C favoured", "150 to 650 °C": "self-limited growth"}, "°C": [100, 150, 200, 250, 300, 350, 400], "Rh in a cycle": [0, 2.3, 3.3, 3.1, 2.5, 2.3, 2.3], "Rh from the precursor alone, with no sink for its carbon": [0, 0, 0, 0, 0, 0, 0], "Rh from the precursor alone, if its residues can form solids, and its carbon graphite, with no barrier": [0, 0, 0, 0, 0, 0, 2.4], "C left in broken ligands by its first dose": [17, 18, 19, 19, 19, 18, 18], "at_125_°C_where_the_cycles_give_no_growth": {"left_on_each_nm2": {"O*": 14, "RhO(chd)*": 2.4, "CHCCH*": 0.27, "CCHC*": 0.15}, "most_limiting_step": "The face is still slowly filling with C, of which the doses remove less than they bring."}}, "r²SCAN+rVV10": {"outcomes": {"50 to 150 °C": "no growth of Rh, with solid C favoured", "175 to 200 °C": "self-limited growth, with solid C favoured", "225 to 650 °C": "self-limited growth"}, "°C": [100, 150, 200, 250, 300, 350, 400], "Rh in a cycle": [0, 0, 2.3, 3.3, 3.2, 2.9, 2.5], "Rh from the precursor alone, with no sink for its carbon": [0, 0, 0, 0, 0, 0, 0], "Rh from the precursor alone, if its residues can form solids, and its carbon graphite, with no barrier": [0.013, 0, 0, 0, 0, 0, 2.7], "C left in broken ligands by its first dose": [18, 18, 19, 19, 19, 19, 19], "at_150_°C_where_the_cycles_give_no_growth": {"left_on_each_nm2": {"O*": 14, "CCHC*": 3.6, "RhO(chd)*": 0.8, "CHCCH*": 0.12}, "most_limiting_step": "Rh(chd)* → Rh(cyclo[CH2CHCHCHCHCH])* + H*, in the dose and purge of O2. Its barrier on the bare face is 0.51 eV. Made ten times faster both ways, it raises the growth a few cycles later from 5.5e-06 to 5.3e-05, the most of 1 tried that pile up no residue. Over the last 20 of 200 more cycles the mean growth is 4.8e-05 with that haste, and 5.2e-06 without."}}, "optB88-vdW": {"outcomes": {"50 to 125 °C": "no growth of Rh, with solid C favoured", "150 °C": "no growth of Rh, with solid RhO2 favoured", "175 °C": "self-limited growth, with solid C favoured", "200 to 650 °C": "self-limited growth"}, "°C": [100, 150, 200, 250, 300, 350, 400], "Rh in a cycle": [0, 0, 3.4, 3.3, 2.9, 2.9, 2.6], "Rh from the precursor alone, with no sink for its carbon": [0, 0, 0, 0, 0, 0, 0], "Rh from the precursor alone, if its residues can form solids, and its carbon graphite, with no barrier": [0, 0, 0, 0, 0, 0.021, 2.7], "C left in broken ligands by its first dose": [16, 17, 19, 19, 19, 19, 18], "at_150_°C_where_the_cycles_give_no_growth": {"left_on_each_nm2": {"O*": 14, "CHCCH*": 3.9, "RhO(chd)*": 0.59}, "most_limiting_step": "None was found within a few cycles, but making CHCCH* → CHC* + CH* ten times faster both ways helps later. Over the last 20 of 200 more cycles the mean growth is 1.9e-08 with that haste, and 6.4e-09 without. No other step was followed so long."}}, "RPBE": {"outcomes": {"50 to 325 °C": "no growth of Rh, with solid RhO2 favoured", "350 °C": "no growth of Rh", "375 to 650 °C": "etching"}, "°C": [100, 150, 200, 250, 300, 350, 400], "Rh in a cycle": [0, 0, 0, 0, 0, -0.074, -1.5], "Rh from the precursor alone, with no sink for its carbon": [0, 0, 0, 0, 0, 0, 0], "Rh from the precursor alone, if its residues can form solids, and its carbon graphite, with no barrier": [0, 0, 0, 0, 0, 0, 0], "C left in broken ligands by its first dose": [0, 0, 0, 0, 0, 0, 0], "at_350_°C_where_the_cycles_give_no_growth": {"left_on_each_nm2": {"O*": 8.0}}}, "rev-vdW-DF2, if every adsorbate crowds every other": {"50 to 300 °C": "no growth of Rh, with solid C favoured", "325 °C": "no growth of Rh, with solid RhO2 favoured", "350 to 375 °C": "self-limited growth, with solid C favoured", "400 °C": "self-limited growth", "425 °C": "no growth of Rh, with solid RhO2 favoured", "450 to 650 °C": "self-limited growth"}}, "one_simulated_cycle": {"about": "Cycle 3 of rev-vdW-DF2's simulation at 275 °C, on each nm². Only the largest amounts are given.", "doses": [{"dose": "Rh(MeCp)(chd)", "gases_given_off_less_taken_up": {"H2(g)": 5.8, "H2O(g)": 3.8, "Rh(MeCp)(chd)(g)": -2.8, "CO2(g)": 2.8, "C6H6(g)": 2.2, "CO(g)": 0.081}, "left_after_its_purge": {"O*": 3.9, "CCHCHCHC*": 2.0, "CCHCHC*": 1.8, "C*": 0.19}}, {"dose": "O2", "gases_given_off_less_taken_up": {"O2(g)": -24, "CO2(g)": 18, "H2O(g)": 4.1, "H2(g)": 0.78}, "left_after_its_purge": {"O*": 13}}]}, "simulated_window_up_to_400_°C": {"rev-vdW-DF2": "150 to 400 °C", "r²SCAN+rVV10": "225 to 400 °C", "optB88-vdW": "200 to 400 °C", "RPBE": "none", "agreement": "The functionals disagree on whether there is one.", "rev-vdW-DF2, if every adsorbate crowds every other": "400 °C", "rev-vdW-DF2, if the steps whose tops weren't found have no barrier": "175 to 400 °C", "what the precursor's own deposition leaves of each window if its carbon can also become graphite with no barrier": {"rev-vdW-DF2": "150 to 350 °C", "r²SCAN+rVV10": "225 to 375 °C", "optB88-vdW": "200 to 350 °C"}, "caveat": "Within rev-vdW-DF2's window, a long dose of the precursor by itself favours solid C. It might go on decomposing on that solid, which the model can't show, so a real window may end far lower.", "solids_within_a_cycle": "At 275 °C rev-vdW-DF2 favours solid C after Rh(MeCp)(chd), by 0.88 eV an atom; and RhO2 after O2, by 0.39 eV an atom. The model keeps such atoms on top, for another dose to remove, so a real film may be less pure, or that solid.", "self-limited growth, without the window's other conditions": {"rev-vdW-DF2": "150 to 400 °C", "r²SCAN+rVV10": "175 to 400 °C", "optB88-vdW": "175 to 400 °C", "RPBE": "none"}}}